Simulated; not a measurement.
{"formula": "Cs2AgSbCl6", "space_group": "Fm-3m", "property": "relaxed structure and ground state", "method": {"name": "r²SCAN+rVV10", "program": "dft", "spin_orbit_shift_from": {"band gap": "r²SCAN+rVV10+SOC", "formation energy": "r²SCAN+rVV10+SOC"}, "in_general": "The crystal is relaxed with density functional theory in a plane-wave PAW code, using r²SCAN+rVV10, with spin. That is r²SCAN, a meta-GGA functional, with the nonlocal rVV10 term for dispersion forces. DFT starts from a learned potential's guess (PET-MAD or PET-OMat) where that lies near the starting structure, and from the starting structure too where the guess goes far. A few collinear magnetic orders are tried wherever a moment survives, and the relaxation keeps the starting symmetry unless such an order lowers it. All this is at 0 K, for perfectly ordered crystals, without zero-point energy, spin–orbit coupling or a Hubbard U."}, "values": {"volume_Å3_per_atom": 29.91, "density_g_per_cm3": 3.93, "formation_energy_eV_per_atom": -1.586, "cohesive_energy_eV_per_atom": 3.13, "band_gap_eV": 1.56, "least_direct_gap_eV": 2.65, "formation_energy_with_spin_orbit_eV_per_atom": -1.581, "band_gap_with_spin_orbit_eV": 1.52, "magnetic_order": "none"}, "structure": {"cell": {"a": 10.616}, "sites": [["Cs", "8c", 0.25, 0.25, 0.25], ["Ag", "4a", 0, 0, 0], ["Sb", "4b", 0.5, 0.5, 0.5], ["Cl", "24e", 0.2512, 0, 0]], "relaxed_in": "r²SCAN+rVV10", "starting_structure": "a measured one from the Crystallography Open Database", "before_relaxation": {"space_group": "Fm-3m", "cell": {"a": 10.664}, "sites": [["Cs", "8c", 0.25, 0.25, 0.25], ["Ag", "4a", 0, 0, 0], ["Sb", "4b", 0.5, 0.5, 0.5], ["Cl", "24e", 0.2537, 0, 0]]}}, "measured": ["Measured at 213 K: a = 10.664 Å (Tran et al., Materials Horizons, 2017; COD 1546185). The relaxed volume is 1.3% smaller. In the measured cell, the relaxed fractional coordinates put every atom within 0.03 Å of its measured place."], "notes_on_the_results": {"notes": ["Relaxed Cs₂AgSbCl₆: space group Fm-3m, 10 atoms in the primitive cell, 29.91 Å³ per atom, 3.93 g/cm³", "Neighbours: Cs has 12 Cl at 3.75 Å [CsCl₁₂ cuboctahedron]. Ag has 6 Cl at 2.67 Å [AgCl₆ octahedron]. Sb has 6 Cl at 2.64 Å [SbCl₆ octahedron]. Cl has 1 Sb at 2.64 Å, 1 Ag at 2.67 Å (Sb–Cl–Ag 180°) and 4 Cs at 3.75 Å.", "Formation energy: −1.586 eV per atom, from bcc Cs (space group Im-3m), fcc Ag (space group Fm-3m), rhombohedral Sb (space group R-3m) and Cl₂ molecules.", "Magnetism: no moments survive from a start with parallel spins.", "Band gap (r²SCAN+rVV10): 1.56 eV, indirect, from X to L. The least direct gap is 2.65 eV, at a point near k = (0.78, 0.44, 0.22). Here k is in the reciprocal axes of the conventional cell.", "Band gap in r²SCAN+rVV10, with spin–orbit coupling: 1.52 eV, against 1.56 eV without it. With it the least direct gap is 2.57 eV.", "In r²SCAN+rVV10 the coupling raises the formation energy by 0.005 eV per atom, to −1.581."]}, "run_times": {"this_calculation": ["r²SCAN+rVV10 single point, 3 runs (10 atoms): from 7 s (3×3×3 k-mesh) to 10 s (3×3×3 k-mesh, spin-polarised) on 4 vCPUs (AMD EPYC), summing to 26 s.", "r²SCAN+rVV10 relaxation (10 atoms, 3×3×3 k-mesh, 5 steps): 12 s on 4 vCPUs (AMD EPYC).", "r²SCAN+rVV10 single point with band energies, 2 runs (10 atoms, 3×3×3 k-mesh): 8 s (bands at 14 k-points) and 10 s (bands at 22 k-points) on 4 vCPUs (AMD EPYC).", "r²SCAN+rVV10+SOC single point with band energies (10 atoms, 3×3×3 k-mesh, bands at 7 k-points): 7 s on 16 vCPUs (AMD EPYC).", "Together these used 5.6 vCPU-minutes."]}}